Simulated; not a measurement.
{"formula": "Rb2NpO2Cl4", "space_group": "C2/m", "property": "magnetic ground state among collinear orders", "method": {"name": "r²SCAN+U (U = 1 eV on Np)", "program": "dft", "known_error": "Our tests don't give its error for the magnetic order of a compound of Np or Pu, and it can choose the wrong order, or give one to a crystal that really has none."}, "notes": ["The moments are spins alone, and a site's is that within a sphere whose radius is about 0.4 of its atom's shortest bond.", "The values with spin–orbit coupling rest on a further run, with no atom moved and the spins started along c. All the others leave it out. A small change in an actinide's spin doesn't show that the coupling matters little.", "The moments on neptunium are the spins alone, without the orbital moment, which opposes the spin and is usually as large or larger. The real moments on neptunium, and their order, may be quite different, or they may vanish.", "With spin–orbit coupling a gap in r²SCAN+U is usually too narrow, so it needn't be nearer the real one than the gap without."], "caution": "Some of these results are doubtful; see the notes after them.", "values": {"magnetic_order": "ferromagnetic", "kind_of_order_is_decided_in_this_method": false, "net_moment_μB_per_formula_unit": 1.0, "magnetisation_T": 0.048, "site_moments_μB": {"Np": 0.81, "O": -0.04}, "with_spin_orbit": {"sizes_of_spin_moments_μB": {"Np": 0.74}, "net_spin_moment_μB_per_formula_unit": 0.92}, "without_it_on_the_same_k_points": {"sizes_of_spin_moments_μB": {"Np": 0.81}, "net_spin_moment_μB_per_formula_unit": 1.0}, "list_of_orders": [{"order": "spins opposed in all of the Np–Np pairs at 5.61 Å and half at 6.88 Å", "energy_meV_per_magnetic_atom": -0.2}, {"order": "spins opposed in none of the Np–Np pairs at 5.61 Å and half at 6.88 Å", "energy_meV_per_magnetic_atom": -0.1}, {"order": "spins opposed in none of the Np–Np pairs at 5.61 Å and all at 6.88 Å", "energy_meV_per_magnetic_atom": -0.1}, {"order": "spins opposed in all of the Np–Np pairs at 5.61 Å and all at 6.88 Å", "energy_meV_per_magnetic_atom": 0.0}, {"order": "parallel spins", "energy_meV_per_magnetic_atom": 0}]}, "structure": {"cell": {"a": 11.501, "b": 7.557, "c": 5.614, "beta": 99.39}, "sites": [["Rb", "4i", 0.3362, 0, 0.6865], ["Np", "2a", 0, 0, 0], ["O", "4i", 0.1188, 0, 0.2397], ["Cl", "8j", 0.1054, 0.2566, 0.7887]], "relaxed_in": "r²SCAN+U (U = 1 eV on Np)", "starting_structure": "a calculated one, made by putting other elements into a structure from the Materials Project or the Crystallography Open Database and relaxing it with the learned potential PET-OMat"}, "ground_state": {"method": "r²SCAN+U", "program": "dft", "energy_above_hull_meV_per_atom": 0}, "notes_on_the_results": {"notes": ["By their coarse meshes of k-points, the list's energies can be several meV off.", "The lowest orders that were compared lie within 1 meV per magnetic atom of each other, so in this method the crystal would order only below about 10 K, if at all, unless other pairs of spins couple more strongly.", "The magnetic order is undecided, since the lowest states are too close to rank with confidence. One of them has opposed spins and no net moment, and the values are for another.", "No state is clearly lower than this one, of those found from seven collinear starts. The list's distances and energies, per Np, are from rougher runs with fewer k-points, on the structure relaxed from parallel spins. With the full k-points, and relaxed only where that promised a gain, the best other state lies 0.1 meV per Np lower. That is so slight that parallel spins are shown by convention. The gap depends on the order: in r²SCAN+U and on the same k-points, another state, with opposed spins and no net moment, has a gap that is 0.07 eV wider. The list leaves out further states, from 0.0 up.", "The electrons with a U may settle in several states, and this is the lowest that a search found in this cell."]}}